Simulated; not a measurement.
{"formula": "LaAlSn", "space_group": "I4_1md", "property": "electric field gradients and quadrupole couplings", "method": {"name": "r²SCAN", "program": "dft", "known_error": "In our tests on 74 crystals, 83 quadrupole couplings of various elements lay typically 10% from the measured ones, and within 25% four times in five, though small ones can be far off."}, "notes": ["The gradients are for atoms at rest. Vzz is the tensor's principal value of largest size. A coupling is the size of eQVzz/h, for the isotope's tabulated quadrupole moment Q (Stone, IAEA, INDC(NDS)-0833, 2021).", "Spin–orbit coupling is left out, which can move the gradients at and beside Sn. In our tests it moved some heavy elements' by next to nothing, and Bi's in Bi₂Se₃ by over half."], "caution": "Some of these results are doubtful; see the notes after them.", "structure": {"cell": {"a": 4.543, "c": 15.708}, "sites": [["La", "4a", 0, 0, 0], ["Al", "4a", 0, 0, 0.4163], ["Sn", "4a", 0, 0, 0.5823]], "relaxed_in": "r²SCAN", "starting_structure": "a calculated one from the Alexandria database"}, "values": {"sites": {"La": {"Vzz_1e21_V_per_m2": 0.82, "asymmetry": 0.68, "isotope": "139La", "quadrupole_coupling_size_MHz": 4.09, "highest_NQR_line_MHz": 0.834}, "Al": {"Vzz_1e21_V_per_m2": -0.66, "asymmetry": 0.23, "Vzz_axis": "at right angles to c", "isotope": "27Al", "quadrupole_coupling_size_MHz": 2.35, "highest_NQR_line_MHz": 0.699}, "Sn": {"Vzz_1e21_V_per_m2": -5.35, "asymmetry": 0.16}}}, "ground_state": {"method": "r²SCAN", "program": "dft", "energy_above_hull_meV_per_atom": 0, "magnetic_order": "none"}, "notes_on_the_results": {"notes": ["By Löwdin's projections, Al's p orbital along the axis of Vzz holds 0.88 electrons, and the two across it 0.70 each on average. These counts move charge from anions to cations, so they compare only between sites with like neighbours, and to about 0.03 electron. In our tests an imbalance of under 0.2 electron followed the gradient poorly.", "At La and Sn, a coarser mesh of k-points may change the gradient by up to a quarter, or by 0.04 × 10²¹ V/m² where it is small.", "The remaining notes are on the crystal's structure and ground state.", "The ground state's bands, in r²SCAN, touch or overlap only slightly, and that functional can close a real gap."]}, "run_times": {"this_property": ["r²SCAN single point with electric field gradients (6 atoms, 2,700 k-points): 15 s on 16 vCPUs (AMD EPYC).", "r²SCAN single point with electric field gradients (6 atoms, 1,125 k-points): 22 s on 4 vCPUs (AMD EPYC).", "r²SCAN single point (6 atoms, 512 k-points): 20 s on 4 vCPUs (AMD EPYC).", "Together these used 6.8 vCPU-minutes."]}}